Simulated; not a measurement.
{"formula": "TbCo2B2", "space_group": "I4/mmm", "property": "shifts of the vibrations at Γ with pressure", "method": {"name": "harmonic modes at Γ, from force constants by perturbation theory in r²SCAN, in cells with 2% less and more volume, with the shape and atoms relaxed", "program": "Our DFT code, with our own scripts for the modes and their slopes", "known_error": "In our only test on a metal, Sb, the slope was nearly twice the measured one, while in 14 insulators without moments, half of 62 measured slopes, all under 10 cm⁻¹ per GPa, were met within 0.4."}, "notes": ["A Grüneisen parameter is −d ln ν/d ln V, and a slope is that times the frequency over the bulk modulus, both at zero pressure and 0 K.", "In our tests, two codes' Grüneisen parameters differed by up to 0.15 for lines above 170 cm⁻¹, and mostly by up to 0.4 for those from 90 to 150, and none under 90 was compared. For a line near 90 cm⁻¹ that pressure softens fast, they were −5.9 and −4.4.", "In our tests on 20 non-magnetic metals in r²SCAN, 1.5 times the k-points along each axis changed the highest line's Grüneisen parameter by 3% or less in 18, and by 10 and 14% in the other two.", "The k-points can move a metal's low modes far: in our tests a denser mesh raised one by half in one metal, and made a large imaginary one real in another.", "Our tests of these vibrations against measurement had no crystal with a partly filled 4f shell in the core.", "The remaining notes are on the crystal's structure and ground state.", "Tb is calculated as trivalent, with its 4f electrons held in the core, so their moment and levels are left out. Its PAW file is pslibrary's, regenerated with an added f projector that was set by agreement with VASP."], "caution": "Some of these results are doubtful; see the notes after them.", "structure": {"cell": {"a": 3.534, "c": 9.434}, "sites": [["Tb", "2a", 0, 0, 0], ["Co", "4d", 0, 0.5, 0.25], ["B", "4e", 0, 0, 0.3445]], "relaxed_in": "r²SCAN", "starting_structure": "a calculated one from the Materials Project"}, "values": {"highest_mode_slope_cm-1_per_GPa": 3.6, "highest_mode_gruneisen_parameter": 0.9, "least_gruneisen_parameter_of_modes_from_50_cm-1": -0.13, "modes": [{"frequency_cm-1": 136, "symmetry": "Eu", "allowed_in": "infrared", "gruneisen_parameter": 2.4, "slope_cm-1_per_GPa": 2.2, "kinetic_energy_and_motion": "Co 48%, Tb 47%"}, {"frequency_cm-1": 178, "symmetry": "A2u", "allowed_in": "infrared", "gruneisen_parameter": 2.44, "slope_cm-1_per_GPa": 2.9, "kinetic_energy_and_motion": "Tb 47%, Co 45%"}, {"frequency_cm-1": 246, "symmetry": "B1g", "allowed_in": "Raman", "gruneisen_parameter": 0.95, "slope_cm-1_per_GPa": 1.6, "kinetic_energy_and_motion": "Co 100%"}, {"frequency_cm-1": 341, "symmetry": "Eg", "allowed_in": "Raman", "gruneisen_parameter": 0.83, "slope_cm-1_per_GPa": 1.9, "kinetic_energy_and_motion": "Co 90%"}, {"frequency_cm-1": 508, "symmetry": "A1g", "allowed_in": "Raman", "gruneisen_parameter": -0.13, "slope_cm-1_per_GPa": -0.5, "kinetic_energy_and_motion": "B 100%"}, {"frequency_cm-1": 528, "symmetry": "A2u", "allowed_in": "infrared", "gruneisen_parameter": 1.08, "slope_cm-1_per_GPa": 3.8, "kinetic_energy_and_motion": "B 85%, Co 15%; stretches Co–B"}, {"frequency_cm-1": 569, "symmetry": "Eu", "allowed_in": "infrared", "gruneisen_parameter": 0.94, "slope_cm-1_per_GPa": 3.5, "kinetic_energy_and_motion": "B 87%; stretches Co–B"}, {"frequency_cm-1": 609, "symmetry": "Eg", "allowed_in": "Raman", "gruneisen_parameter": 0.9, "slope_cm-1_per_GPa": 3.6, "kinetic_energy_and_motion": "B 90%; stretches Co–B"}], "bulk_modulus_GPa": 151, "percent_change_of_axes_for_1_percent_of_volume": {"a": 0.23, "c": 0.53}}, "ground_state": {"method": "r²SCAN", "program": "our DFT code", "energy_above_hull_meV_per_atom": 0, "magnetic_order_without_4f_moments": "none"}, "notes_on_the_results": {"notes": ["If it's really a metal, free electrons largely hide the infrared lines.", "A separate calculation of its harmonic spectrum, by frozen waves, found no imaginary mode at its own wavevectors.", "The remaining notes are on the crystal's structure and ground state.", "Learned potentials relaxed some other structures of this formula and put them higher, and DFT didn't calculate them, so one may still be lower."]}, "run_times": {"this_property": ["Our DFT code, r²SCAN relaxation in a fixed cell, 5 runs (5 atoms, 1,600 k-points): from 14 s (1 step) to 23 s (3 steps) on 4 vCPUs (Intel Xeon), summing to 94 s.", "Our DFT code, r²SCAN DFPT Γ-point phonons with their ground state, 3 runs (5 atoms, 1,600 k-points): 68 s to 3.4 min each on 16 vCPUs, summing to 7.2 min.", "Together these used 2.0 vCPU-hours."]}}